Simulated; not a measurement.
{"title": "A matched pair for the selective deposition of Ru: Ru(tmm)(CO)₃, with BuSH as the inhibitor, on Ru(0001) and on crystalline HfO₂", "precursor": "Ru(tmm)(CO)₃ [tricarbonyl(trimethylenemethane)ruthenium]", "inhibitor": "BuSH [butanethiol]", "co-reactant": "H₂ [hydrogen]", "series": ["Selective deposition: Ru(tmm)(CO)₃ [tricarbonyl(trimethylenemethane)ruthenium], after BuSH [butanethiol], on two surfaces. The first is bare Ru(0001), and the second is each member in turn"], "method": "Plane-wave PAW DFT, on periodic slabs. Learned potentials quenched any glass and proposed the poses and paths, and r²SCAN+rVV10 refined the lowest, so it gives the structures, bond lengths and charges. The other functionals' energies are single points on those structures, with hybrids only where the slab has a gap. A lower pose or path may exist, and only a few sorts of first reaction were searched. On a layer those were up to three sorts at what is left of the surface, and one attack on the inhibitor.", "known_errors": "Such calculations failed our test of whether they predict a measured selectivity. A kinetic rule, which we fixed beforehand, turned their energies into a call of growth on one surface, on the other, or with no selectivity. It was right for 22 of 50 published cases (44%), where always saying “no selectivity” is right for 25. Of the 25 selective cases it got 6 and had 3 backwards, and it called 9 of the other 25 selective. Where all the functionals agreed it was right for 19 of 38. On 24 further cases it got 11, as does that same guess. This tests the slabs, the energies and that rule together, and says nothing of any one energy's accuracy. The simpler comparisons of rates that are given here weren't tested themselves, and neither they nor the methods' agreement should be read as a forecast of whether or where a film grows. Each surface is one small, ideal patch, which is taken to stay as it is. A rate is that of the most reactive site that was found, however scarce, so a face with few such sites can seem as reactive as one with many. Steps, grain boundaries, dirt, later reactions, the precursor's decomposition in the gas and the growth of nuclei are left out, so a ratio of first steps' rates isn't a film's selectivity. This method's transition states missed our check against measurements: r²SCAN+rVV10 put 18 of 19, mostly of small molecules on silicon and metals, lower against the gas than experiments do, and was off by 0.38 eV on average (76% of their mean size, or 3.7 decades in a rate at 250 °C), and rev-vdW-DF2 by 0.30 eV (59%). A second check judged r²SCAN+rVV10's mean errors by pass marks that we fixed beforehand. Its measurements are mostly of small molecules, and its desorptions mostly of weakly bound ones, near 200 K. The 55 free-energy barriers to desorption from metals were 22% off, mostly too high, which passes, but is no better than guessing one value for all (rev-vdW-DF2 was 30% off, mostly too low, and misses). Without Au and Ag r²SCAN+rVV10's error is 32%, which would miss. The 31 on bare oxides and graphite were 18% off, which passes (rev-vdW-DF2 was 29% off, and misses). The 20 prefactors of desorption were 1.5 decades off, mostly too high, which only just passes, but is no better than guessing one value for all. The 16 free-energy barriers to a first reaction on metals were 26% off, mostly too low, which misses (rev-vdW-DF2 was 26% off, mostly too low, and misses). The 14 free-energy barriers to a layer's decomposition on metals were 51% off, mostly too high, which misses, and is no better than guessing one value for all (rev-vdW-DF2 was 50% off, and misses). The worst was four times too high, in a perfect layer that left its fragments no free site, and 3 more layers gave no value. The 10 chances that a precursor reacts at a collision were 4.2 decades off, too high in 8, which misses, and is no better than guessing one value for all (rev-vdW-DF2 was 4.0 decades off, too high in 8, and misses). About half of those references are our estimates from the dose that saturates a face, whereas the calculation is for its best site. The 12 chances that H₂ or CH₄ reacts at a collision with a metal were 1.6 decades off, too high in 12, which passes (rev-vdW-DF2 was 1.0 decades off, too high in 10, and passes). The 43 full layers' densities were 27% off, which misses. On metals the outcome was right for 42 of 43 molecules that react on heating, and 18 of 27 that leave whole, which misses. Another 5 of its slowest cases hadn't ended. No rate was checked for a precursor of Mo, Ru or Hf, on a native oxide, or for any precursor on a layer.", "definitions": "Energies are electronic ones, in eV, with no zero-point term. A binding energy, a top and a reaction energy count from the surface and the molecule apart, and are negative where they lie lower. A reaction's top is its highest saddle, or what stands in for one, and its products may lie higher still. Its barrier is that top above the whole molecule's bound state, as it's given. No barrier was searched between that state and the gas or a path's start, so the desorption barrier is taken as the binding's size. A reaction's values are those of the site where its path was followed, and its product may lie lower at another. A table of the fastest reaction's rates takes each method's own fastest at each temperature. But on a layer each reaction's way in from the gas was followed too, and gives the top where it's the harder step. A layer's loss counts from the intact layer, with any co-reactant apart. It's that of one of the better-held molecules, so a weaker one may go sooner, and the last ones later. A method that has no value for it is given r²SCAN+rVV10's in the fates. Those and the uptakes are a freshly dosed layer's, before any co-reactant. A star marks what is bound to the surface, and ·H a molecule or ligand that has taken up a hydrogen.", "rates": {"about": "Rates are by transition-state theory, from each named method's energies on r²SCAN+rVV10's structures, with a value for each temperature. The spread is the range of the methods' logarithms. rev-vdW-DF2 and optB88-vdW are close kin, so their agreement shows little. Gases are ideal, with their translation, rigid rotation, symmetry number and spin. Calculated vibrations are r²SCAN+rVV10's harmonic ones, of the whole molecule and of the surface's light atoms that it engages. A small imaginary one counts as real, and any under 50 cm⁻¹ is raised to that. Estimated vibrations come from a rule of ours, which turns a gas's rigid motions into soft vibrations and is fitted to calculated ones, so their prefactors are only typical ones. On 919 calculated states, most of them outside that fit, it misses the free energy's thermal part by 12% on average (about 13-fold in a rate at 280 °C), and by far more with bulky ligands, so it's shifted to match a like calculated state where there is one. For a bulky precursor that is bonded or reacting on an insulator's layer, that shift instead comes from fits of ours to how tightly its structure is held, made on about 4,000 calculated states. With each face left out in turn, they miss those states' thermal part by 5% on average (about threefold in a rate at 250 °C). They're less sure in the most crowded states, and at a top that is no saddle. On a conductor's layer the same fits are used, and are less sure, since they were made on insulators. They're corrected there by half of their mean miss on the clean face, for that precursor or else for others. Every site is taken to cover 0.2 nm², to match the calculated one, to ignore its neighbours and to trap each molecule that strikes it while it's empty. Desorption follows from that by detailed balance. “At once” marks a constant over kT/h, about 10¹³ s⁻¹, where this theory fails and no spread is given. A reaction's rate is how fast an unreacted site is converted for good, if that were its only reaction. A product can fall back until its by-product leaves, or until a further step uses it up, which is assumed to take a second. Only the time that a site spends unreacted is counted, so a rate can exceed that step's. A layer's group that leaves as a molecule counts as lost only once it's in the gas. An H atom that splits off an arriving molecule on a metal is assumed not to return. The rate includes the wait for a molecule, so it can't exceed the collisions, and methods that all reach that limit may still differ on the barrier. Tunnelling, other conformers and a weakly bound molecule's free gliding are left out, so the spread isn't the whole error. These are single steps on an ideal face, and not rates of growth.", "celsius": [150, 250, 350], "pressures_Pa": {"precursor": 10, "inhibitor": 100, "co-reactant": 100}}, "surfaces": {"Ru(0001)": {"is": "bare Ru(0001)", "work_function_eV": {"r²SCAN+rVV10": 5.15}}, "crystalline HfO₂": {"is": "hydroxylated monoclinic HfO₂(-111), with 2.3 terminal OH and 2.3 bridging OH per nm²", "note": "A terminal OH can lean over to bridge two Hf at almost no change of energy, so an adsorbate can move it. On the like face of ZrO₂ every OH is bridging.", "slab's_band_edges_from_the_vacuum_eV": {"r²SCAN+rVV10": {"highest_filled": -7.01, "lowest_empty": -2.15}, "HSE06-D3(BJ)": {"highest_filled": -7.74, "lowest_empty": -1.76}}}}, "precursor_on_the_clean_surfaces": {"Ru(0001)": {"cell": "1.01 nm², 64 atoms before the gas, 3×3 k-points and 540 eV", "doubts": ["Some of these results are doubtful; see the notes after them."], "whole_molecule": {"held_by": "10 bonds between its C and the face's Ru, 3 bonds between its Ru and the face's Ru and 1 bond between its O and the face's Ru", "shortest_distances_Å": {"its C to the face's Ru": 2.0, "its Ru to the face's Ru": 2.66, "its O to the face's Ru": 2.19}, "its_most_stretched_bond": "Ru–C, by 61%", "bader_charge_of_the_bound_molecule_e": -1.39, "binding_energy_eV": {"r²SCAN+rVV10": -4.17, "rev-vdW-DF2": -3.54, "optB88-vdW": -3.2, "spread": "0.97 eV (23%)"}, "vibrations": "calculated", "desorption": {"log10_prefactor_per_second_at_250_C": 18.9, "log10_rate_constant_per_second": {"r²SCAN+rVV10": [-32.3, -22.5, -15.8], "rev-vdW-DF2": [-24.7, -16.3, -10.7], "optB88-vdW": [-20.7, -13.1, -8.0], "spread": [11.6, 9.4, 7.8]}}}, "fastest_reaction_by_r²SCAN+rVV10_at_250_C": {"equation": "Ru(tmm)(CO)₃ → C₇H₅O₃Ru* + H*, by C–H scission", "doubts": ["Its top is the highest structure on the lowest way through all that DFT's search calculated, and may be no true saddle.", "Some of these results are doubtful; see the notes after them."], "sort": "scission of one of its C–H bonds", "lengths_at_its_top_Å": {"C–H, parting": 1.57}, "bader_charge_of_the_gas's_atoms_at_its_end_e": -1.74, "vibrations": "calculated", "log10_prefactor_per_second_at_250_C": 13.1, "notes_on_the_results": {"doubts": ["An approximate top stands in for its transition state, so its rate is rough."]}}, "other_reactions": [{"equation": "Ru(tmm)(CO)₃ → Ru(tmm)(CO)₂* + CO*", "doubts": ["Some of these results are doubtful; see the notes after them."], "notes_on_the_results": {"doubts": ["At 250 °C its product mostly falls back.", "Its top has no imaginary vibration among the atoms that were moved, so it's very flat, or needs more of the face to move.", "Its reaction energy is that of a lower form of the product, to which no way was calculated."]}}], "notes_on_the_results": {"doubts": ["The bound molecule has a bond far longer than in the gas (Ru–C, by 61%), so it's only loosely called whole. Its binding, and the barriers that count from it, are those of a molecule that has already opened or partly come apart."]}}, "crystalline HfO₂": {"whole_molecule": {"held_by": "2 bonds between its O and the face's Hf", "shortest_distances_Å": {"its O to the face's Hf": 2.55}, "bader_charge_of_the_bound_molecule_e": -0.01, "binding_energy_eV": {"r²SCAN+rVV10": -0.96, "rev-vdW-DF2": -0.66, "optB88-vdW": -0.9, "HSE06-D3(BJ)": -0.93, "ωB97M-V": -0.95, "spread": "0.30 eV (31%)"}, "vibrations": "calculated", "desorption": {"log10_prefactor_per_second_at_250_C": 17.8, "log10_rate_constant_per_second": {"r²SCAN+rVV10": [7.7, 9.6, 10.9], "rev-vdW-DF2": [11.2, 12.5, "at once"], "optB88-vdW": [8.4, 10.2, 11.4], "HSE06-D3(BJ)": [8.0, 9.9, 11.2], "ωB97M-V": [7.8, 9.7, 11.0], "spread": [3.5, 2.9, null]}}}, "fastest_reaction_by_r²SCAN+rVV10_at_250_C": {"equation": "Ru(tmm)(CO)₃ → RuC₇H₆O₃*, with new covalent bonds, and then H₂O leaves to the gas, having formed from the face's own OH groups", "doubts": ["Some of these results are doubtful; see the notes after them."], "sort": "a reaction in which the face's O–H bond parts", "lengths_at_its_top_Å": {"O–H, parting": 1.48, "C–O, forming": 1.97}, "reaction_energy_with_the_by_product_in_the_gas_eV": {"r²SCAN+rVV10": 0.04, "rev-vdW-DF2": 0.31, "optB88-vdW": 0.19, "HSE06-D3(BJ)": 0.03, "ωB97M-V": 0.24, "spread": "0.28 eV"}, "desorption_barrier_of_the_by_product_eV": {"r²SCAN+rVV10": 1.11, "rev-vdW-DF2": 0.94, "optB88-vdW": 1.0, "HSE06-D3(BJ)": 1.02, "ωB97M-V": 1.12, "spread": "0.18 eV (16%)"}, "vibrations": "calculated", "log10_prefactor_per_second_at_250_C": 11.7, "notes_on_the_results": {"doubts": ["Its by-product was taken away and the rest relaxed. A short scan of any bond that held it met nothing harder than the reaction itself, but no saddle was searched for, so the rate is an upper limit."]}}, "other_reactions": [{"equation": "O–H* + Ru(tmm)(CO)₃ → O–Ru(CO)₃(tmm·H)*", "doubts": ["Some of these results are doubtful; see the notes after them."], "notes_on_the_results": {"doubts": ["At 250 °C its product mostly falls back.", "Bonds changed as its surface was relaxed, so that may differ from its description.", "A neighbouring proton served, and at the path's end its group hasn't got the reacting group's own in return.", "A path with a saddle 0.30 eV lower was passed over, for its poorer product or its other stages."]}}, {"equation": "Ru(tmm)(CO)₃ → Ru(tmm)(CO)₂* + CO", "r²SCAN+rVV10": {"reaction_energy_with_the_by_product_in_the_gas_eV": 0.45}}]}}, "inhibitor_on_the_clean_surfaces": {"Ru(0001)": {"cell": "1.01 nm², 64 atoms before the gas, 3×3 k-points and 510 eV", "whole_molecule": {"held_by": "2 bonds between its S and the face's Ru", "shortest_distances_Å": {"its S to the face's Ru": 2.3}, "bader_charge_of_the_bound_molecule_e": -0.01, "binding_energy_eV": {"r²SCAN+rVV10": -2.08, "rev-vdW-DF2": -1.77, "optB88-vdW": -1.71, "spread": "0.37 eV (18%)"}, "vibrations": "calculated", "desorption": {"log10_prefactor_per_second_at_250_C": 18.3, "log10_rate_constant_per_second": {"r²SCAN+rVV10": [-5.8, -1.2, 1.9], "rev-vdW-DF2": [-2.1, 1.8], "optB88-vdW": [-1.4, 2.4, 4.9]}}}, "fastest_reaction_by_r²SCAN+rVV10_at_250_C": {"equation": "BuSH → SBu* + H*, by S–H scission", "sort": "scission of its S–H bond", "lengths_at_its_top_Å": {"S–H, parting": 1.4}, "bader_charge_of_the_gas's_atoms_at_its_end_e": -0.54, "reaction_energy_eV": {"r²SCAN+rVV10": -3.55, "rev-vdW-DF2": -3.14, "optB88-vdW": -3.02, "spread": "0.53 eV (15%)"}, "vibrations": "calculated", "log10_prefactor_per_second_at_250_C": 12.3}, "other_reactions": [{"equation": "BuSH → C₄H₉S* + H*, by C–H scission", "doubts": ["Some of these results are doubtful; see the notes after them."], "r²SCAN+rVV10": {"reaction_energy_eV": -2.51}, "notes_on_the_results": {"doubts": ["Its reaction energy is that of a lower form of the product, to which no way was calculated."]}}]}, "crystalline HfO₂": {"whole_molecule": {"held_by": "1 bond between its S and the face's Hf and 1 hydrogen bond between its H and the face's O", "shortest_distances_Å": {"its S to the face's Hf": 2.85, "its H to the face's O": 1.86}, "bader_charge_of_the_bound_molecule_e": 0.04, "binding_energy_eV": {"r²SCAN+rVV10": -1.26, "rev-vdW-DF2": -1.06, "optB88-vdW": -1.25, "HSE06-D3(BJ)": -1.35, "ωB97M-V": -1.27, "spread": "0.29 eV (23%)"}, "vibrations": "calculated", "desorption": {"log10_prefactor_per_second_at_250_C": 18.0, "log10_rate_constant_per_second": {"r²SCAN+rVV10": [4.2, 6.9, 8.6], "rev-vdW-DF2": [6.5, 8.7, 10.2], "optB88-vdW": [4.2, 6.9, 8.6], "HSE06-D3(BJ)": [3.0, 5.9, 7.8], "ωB97M-V": [4.1, 6.8, 8.5], "spread": [3.5, 2.8, 2.4]}}}, "fastest_reaction_by_r²SCAN+rVV10_at_250_C": {"equation": "OH* + BuSH → SBu* + H₂O (one of its paths)", "sort": "condensation of its S–H with the face's O–H group", "lengths_at_its_top_Å": {"S–H, parting": 1.61, "H–O, forming": 1.26, "Hf–S, forming": 3.74}, "desorption_barrier_of_the_by_product_eV": {"r²SCAN+rVV10": 0.71, "rev-vdW-DF2": 0.65, "optB88-vdW": 0.69, "HSE06-D3(BJ)": 0.7, "ωB97M-V": 0.65, "spread": "0.06 eV (8%)"}, "vibrations": "calculated", "log10_prefactor_per_second_at_250_C": 12.7}, "other_reactions": [{"equation": "BuSH → SBu* + H*, by S–H scission", "r²SCAN+rVV10": {"reaction_energy_eV": -1.22}, "notes_on_the_results": {"doubts": ["At 250 °C its product mostly falls back."]}}, {"equation": "OH* + BuSH → SBu* + H₂O (one of its paths)", "notes_on_the_results": {"doubts": ["A path with a saddle 0.25 eV lower was passed over, for its poorer product or its other stages."]}}]}}, "inhibitor_layers": {"Ru(0001)": {"form": "a layer of C₄H₉S from BuSH, held by S–Ru bonds (BuSH → C₄H₉S* + ½ H₂)", "molecules_in_the_cell": 9, "molecules_per_nm2": 5.7, "height_Å": 7.7, "bonds_to_the_face": {"S–Ru": {"for_each_molecule": 2.8, "mean_Å": 2.37}}, "share_of_the_face_hidden_from_above": 0.99, "widest_opening_from_above_Å": 0.2, "widest_opening_with_one_missing_Å": 2.3, "energy_of_adding_the_first_eV": {"r²SCAN+rVV10": -2.93, "rev-vdW-DF2": -2.64, "optB88-vdW": -2.6, "spread": "0.33 eV (11%)"}, "loss_by_heat": {"equation": "C₄H₉S* → C₄H₉* + S*", "doubts": ["Some of these results are doubtful; see the notes after them."], "reaction_energy_eV": {"r²SCAN+rVV10": 0.16, "rev-vdW-DF2": 0.11, "optB88-vdW": 0.09, "spread": "0.07 eV (44%)"}, "vibrations": "calculated and estimated", "log10_rate_of_crossing_its_top_per_molecule_per_second": {"r²SCAN+rVV10": [4.7, 6.3, 7.4], "rev-vdW-DF2": [5.4, 6.8, 7.8], "optB88-vdW": [5.0, 6.5, 7.6], "spread": [0.7, 0.5, 0.4]}, "notes_on_the_results": {"doubts": ["By r²SCAN+rVV10 at 250 °C its product mostly falls back, so its rate of crossing is an upper limit on its decomposing by this path.", "In C₄H₉S* → C₄H₉* + S* nothing was followed to the gas. Its products were reached by no joined path, and may still lie far above their lowest places. So the molecule may decompose nearly as fast as it crosses that top.", "Its reaction energy is that of a lower form of the product, to which no way was calculated.", "The layer is crowded, in that its weakest molecule gains 1.0 eV less than a lone one in r²SCAN+rVV10. Any one molecule's loss can relieve that, so a fast loss may only thin the layer.", "Some states of C₄H₉S* → C₄H₈ + SH* were found at another of the layer's molecules than its first path, so the atoms that are listed for those may be a bystander's."]}}, "loss_by_H₂": {"equation": "C₄H₉S* + H₂ → BuSH + H*", "doubts": ["Some of these results are doubtful; see the notes after them."], "note": "In r²SCAN+rVV10 its top is crossed far faster than this, and the rate is set by the escape of what leaves.", "reaction_energy_with_the_by_product_adsorbed_eV": {"r²SCAN+rVV10": 0.46, "rev-vdW-DF2": 0.58, "optB88-vdW": 0.65, "spread": "0.19 eV (41%)"}, "reaction_energy_with_the_by_product_in_the_gas_eV": {"r²SCAN+rVV10": 1.57, "rev-vdW-DF2": 1.49, "optB88-vdW": 1.74, "spread": "0.25 eV (16%)"}, "vibrations": "calculated", "log10_rate_per_molecule_per_second": {"r²SCAN+rVV10": [-9.5, -5.2, -2.9], "rev-vdW-DF2": [-7.8, -2.4], "optB88-vdW": [-10.8, -6.9, -4.3]}, "notes_on_the_results": {"doubts": ["Another proposed path, which might be lower, came to nothing in DFT.", "A stretch of its way has no located saddle, and a higher one may lie there.", "Its saddle is very loose, or another motion's.", "This is of H₂'s binding. No bound state of the whole molecule was found.", "The layer is crowded, in that its weakest molecule gains 1.0 eV less than a lone one in r²SCAN+rVV10. Any one molecule's loss can relieve that, so a fast loss may only thin the layer."]}}}, "crystalline HfO₂": {"form": "a layer of C₄H₉S from BuSH, held by S–Hf bonds, in place of some of the face's OH (BuSH + OH* → C₄H₉S* + H₂O)", "molecules_in_the_cell": 5, "molecules_per_nm2": 3.8, "height_Å": 4.6, "bonds_to_the_face": {"S–Hf": {"for_each_molecule": 1.8, "mean_Å": 2.67}}, "share_of_the_face_hidden_from_above": 0.94, "widest_opening_from_above_Å": 2.1, "widest_opening_with_one_missing_Å": 2.8, "face's_protons_left_in_the_cell": {"O–H": 1}, "energy_of_adding_the_first_eV": {"r²SCAN+rVV10": -0.35, "rev-vdW-DF2": -0.24, "optB88-vdW": -0.33, "HSE06-D3(BJ)": -0.62, "ωB97M-V": -0.41, "spread": "0.38 eV (109%)"}, "loss_by_heat": {"equation": "C₄H₉S* + H* → BuSH", "doubts": ["Some of these results are doubtful; see the notes after them."], "note": "In r²SCAN+rVV10 its top is crossed far faster than this, and the rate is set by the escape of what leaves.", "reaction_energy_with_the_by_product_adsorbed_eV": {"r²SCAN+rVV10": 0.66, "rev-vdW-DF2": 0.55, "optB88-vdW": 0.52, "HSE06-D3(BJ)": 0.73, "ωB97M-V": 0.67, "spread": "0.21 eV (32%)"}, "reaction_energy_with_the_by_product_in_the_gas_eV": {"r²SCAN+rVV10": 1.94, "rev-vdW-DF2": 1.71, "optB88-vdW": 1.94, "HSE06-D3(BJ)": 2.13, "ωB97M-V": 2.07, "spread": "0.42 eV (22%)"}, "vibrations": "calculated", "log10_rate_per_molecule_per_second": {"r²SCAN+rVV10": [-3.0, 1.1, 3.8], "rev-vdW-DF2": [-0.2, 3.4, 5.8], "optB88-vdW": [-2.9, 1.2, 3.9], "HSE06-D3(BJ)": [-5.3, -0.7, 2.3], "ωB97M-V": [-4.6, -0.2, 2.8], "spread": [5.1, 4.1, 3.5]}, "notes_on_the_results": {"doubts": ["Its saddle is very loose, or another motion's.", "The step C₄H₉S* + H* → BuSH uses up a cell's 1 remaining acidic H, so by itself it can take at most 1 of its 5 molecules, and only thins the layer.", "The layer is crowded, in that its weakest molecule gains 0.5 eV less than a lone one in r²SCAN+rVV10. Any one molecule's loss can relieve that, so a fast loss may only thin the layer."]}}, "notes_on_the_results": {"doubts": ["At 200 °C, with the inhibitor at 100 Pa and what it gives off at 0.1 Pa, this layer's free energy is about 0.3 eV a cell above that of a layer of 3 molecules, by r²SCAN+rVV10 and a lone molecule's thermal terms. So it would fill only with more of the inhibitor, or less of that gas."]}}}, "precursor_on_a_full_layer": {"Ru(0001)": {"note": "These take the layer as given, though r²SCAN+rVV10 doesn't show it to stay at 150 or 250 or 350 °C.", "cell": "1.57 nm², with 226 atoms in the slab and its layer, 2×2 k-points and a cutoff of 540 eV", "whole_molecule": {"held_by": "no bond or hydrogen bond, going by distances", "shortest_distances_Å": {"its C to an inhibitor's H": 2.79}, "height_of_its_Ru_above_the_undisturbed_layer's_highest_heavy_atom_Å": 3.1, "bader_charge_of_the_bound_molecule_e": -0.01, "binding_energy_eV": {"r²SCAN+rVV10": -0.4, "rev-vdW-DF2": -0.31, "optB88-vdW": -0.5, "spread": "0.19 eV (48%)"}, "vibrations": "estimated", "desorption": {"log10_rate_constant_per_second": {"r²SCAN+rVV10": ["at once", "at once", "at once"], "rev-vdW-DF2": ["at once", "at once", "at once"], "optB88-vdW": [12.9, "at once", "at once"]}}}}, "crystalline HfO₂": {"note": "These take the layer as given, though r²SCAN+rVV10 doesn't show it to stay at 250 or 350 °C.", "not_searched": ["The clean face's reaction O–H* + Ru(tmm)(CO)₃ → O–Ru(CO)₃(tmm·H)* wasn't searched here."], "whole_molecule": {"held_by": "no bond or hydrogen bond, going by distances", "shortest_distances_Å": {"its C to an inhibitor's H": 2.67}, "height_of_its_Ru_above_the_undisturbed_layer's_highest_heavy_atom_Å": 1.0, "bader_charge_of_the_bound_molecule_e": -0.01, "binding_energy_eV": {"r²SCAN+rVV10": -0.5, "rev-vdW-DF2": -0.4, "optB88-vdW": -0.65, "HSE06-D3(BJ)": -0.49, "ωB97M-V": -0.57, "spread": "0.25 eV (50%)"}, "vibrations": "estimated", "desorption": {"log10_rate_constant_per_second": {"r²SCAN+rVV10": ["at once", "at once", "at once"], "rev-vdW-DF2": ["at once", "at once", "at once"], "optB88-vdW": [11.1, 12.3, "at once"], "HSE06-D3(BJ)": ["at once", "at once", "at once"], "ωB97M-V": [12.1, "at once", "at once"]}}}, "other_reactions": [{"equation": "Ru(tmm)(CO)₃ → RuC₇H₆O₃*, with new covalent bonds", "doubts": ["Some of these results are doubtful; see the notes after them."], "r²SCAN+rVV10": {"reaction_energy_eV": 1.75}, "notes_on_the_results": {"doubts": ["At 250 °C its product mostly falls back.", "Other bonds changed too, or an inhibitor was pushed up, and the energies include that."]}}]}}, "precursor_on_a_layer_with_one_molecule_missing": {"Ru(0001)": {"note": "These take the layer as given, though r²SCAN+rVV10 doesn't show it to stay at 150 or 250 or 350 °C.", "cell": "1.57 nm², with 212 atoms in the slab and its layer, 2×2 k-points and a cutoff of 540 eV", "not_searched": ["The products of scission of its Ru–CO bond didn't keep their bonds as DFT relaxed them."], "whole_molecule": {"held_by": "no bond or hydrogen bond, going by distances", "shortest_distances_Å": {"its H to an inhibitor's H": 2.17}, "height_of_its_Ru_above_the_undisturbed_layer's_highest_heavy_atom_Å": 2.1, "bader_charge_of_the_bound_molecule_e": -0.01, "binding_energy_eV": {"r²SCAN+rVV10": -0.52, "rev-vdW-DF2": -0.46, "optB88-vdW": -0.69, "spread": "0.23 eV (44%)"}, "vibrations": "estimated", "desorption": {"log10_rate_constant_per_second": {"r²SCAN+rVV10": [12.7, "at once", "at once"], "rev-vdW-DF2": ["at once", "at once", "at once"], "optB88-vdW": [10.6, 12.0, 12.8]}}}, "fastest_reaction_by_r²SCAN+rVV10_at_250_C": {"equation": "Ru(tmm)(CO)₃ → C₇H₅O₃Ru* + H*, by C–H scission", "doubts": ["Some of these results are doubtful; see the notes after them."], "sort": "scission of one of its C–H bonds", "lengths_at_its_top_Å": {"C–H, parting": 1.51}, "reaction_energy_eV": {"r²SCAN+rVV10": -0.26, "rev-vdW-DF2": 0.15, "optB88-vdW": -0.02, "spread": "0.41 eV (158%)"}, "vibrations": "estimated", "log10_prefactor_per_second_at_250_C": 11.2, "notes_on_the_results": {"doubts": ["By r²SCAN+rVV10 at 250 °C its H could return within a second, so its rate holds only if that H is carried off.", "Its saddle wasn't followed down to the reactants and the products."]}}, "other_reactions": [{"doubts": ["Some of these results are doubtful; see the notes after them."], "r²SCAN+rVV10": {"reaction_energy_with_the_by_product_in_the_gas_eV": 0.19}, "notes_on_the_results": {"doubts": ["Its top is a constrained structure, and no saddle.", "Its top is a structure with its bonds held at the far end of the learned potential's path, which was still rising there.", "The path was still rising at its top, so the true one may be higher, unless that rise was only the springs' strain.", "In the learned potential its products didn't keep the equation's bonds while they lay together on the surface, so only their energy apart is given.", "Other bonds changed too, or an inhibitor was pushed up, and the energies include that."]}}]}, "crystalline HfO₂": {"note": "These take the layer as given, though r²SCAN+rVV10 doesn't show it to stay at 250 or 350 °C.", "not_searched": ["The clean face's reaction O–H* + Ru(tmm)(CO)₃ → O–Ru(CO)₃(tmm·H)* wasn't searched here."], "whole_molecule": {"held_by": "bonding of its O to the face's Hf", "shortest_distances_Å": {"its O to the face's Hf": 2.63}, "height_of_its_Ru_above_the_undisturbed_layer's_highest_heavy_atom_Å": -2.0, "bader_charge_of_the_bound_molecule_e": -0.03, "binding_energy_eV": {"r²SCAN+rVV10": -0.87, "rev-vdW-DF2": -0.75, "optB88-vdW": -1.1, "HSE06-D3(BJ)": -0.89, "ωB97M-V": -0.98, "spread": "0.35 eV (40%)"}, "vibrations": "estimated", "desorption": {"log10_prefactor_per_second_at_250_C": 17.3, "log10_rate_constant_per_second": {"r²SCAN+rVV10": [8.1, 9.8, 11.0], "rev-vdW-DF2": [9.5, 11.0, 12.0], "optB88-vdW": [5.3, 7.6, 9.1], "HSE06-D3(BJ)": [7.8, 9.6, 10.8], "ωB97M-V": [6.7, 8.8, 10.1], "spread": [4.2, 3.4, 2.9]}}}, "other_reactions": [{"equation": "Ru(tmm)(CO)₃ → RuC₇H₆O₃*, with new covalent bonds", "doubts": ["Some of these results are doubtful; see the notes after them."], "r²SCAN+rVV10": {"reaction_energy_eV": 1.02}, "notes_on_the_results": {"doubts": ["At 250 °C its product mostly falls back.", "Other bonds changed too, or an inhibitor was pushed up, and the energies include that."]}}, {"equation": "[C₄H₉S]* + Ru(tmm)(CO)₃ → [C₄H₉S]Ru(tmm)(CO)₂* + CO, where the inhibitor's group is in square brackets", "doubts": ["Some of these results are doubtful; see the notes after them."], "r²SCAN+rVV10": {"reaction_energy_with_the_by_product_in_the_gas_eV": 0.5}, "notes_on_the_results": {"doubts": ["Its saddle wasn't followed down to the reactants and the products."]}}]}}, "comparison": {"about": "These are calculated steps on ideal slabs, and no forecast of whether or where a film grows, even where the methods agree. A rule that we built on such steps called 22 of 50 published cases of selective deposition rightly (44%), where always saying “no selectivity” gets 25. What follows comes from the same states as the rates above. The precursor's uptake is how often an empty site gains it for at least a second. Where the bound molecule stays that long, every collision is assumed to count, less any that a calculated saddle before that state turns back. Otherwise it's the collisions times the chance of its likeliest reaction that leaves its central atom there. It has a range where a product can fall back or carry that atom off, or where the whole molecule, if it ignored its neighbours, would fill most sites but leaves within a second, as the further step that uses that state up takes a second or no time. Where r²SCAN+rVV10 has a by-product leave within that second, its calculated exit is the further step, and gives no range. By our own criterion the inhibitor stays where a lone molecule takes the layer's form within 100 s at 100 Pa, and then can't return to the gas within a second. A form that loses an H to a metal, or an acidic one to a bare metallic nitride's N or a metal's adsorbed O (whose hop to the metal is assumed), stays instead unless it's over 0.2 eV uphill in free energy, with that H adsorbed or gone as H₂ at 0.1 Pa, and always where we lack the H's energy. The layer is then taken to be complete, unless heat removes one of its molecules, or takes one over the top of a scission on a metal (other than a β hydrogen's), within a second, which may only thin it, and the precursor then has no rate. Nor has it where a form that wouldn't last crosses such a top, or loses one of two fragments other than H, sooner than it returns to the gas. Otherwise, where no form stays the surface is taken to be clean, though a few molecules may still break there, and where only another form does, whose layer wasn't calculated, the precursor has no rate. A layer is full by our own cut-off on what a further molecule gains, and a missing molecule's site is as it was before the inhibitor came. Further bonds, cross-links and reactions of a molecule's leftover ligands are left out, and only a few sorts of loss were searched. A form that has given off a by-product is assumed not to return, though on a hydroxylated oxide it might, by taking a neighbouring OH's proton.", "the_inhibitor's_fate": {"Ru(0001)": {"r²SCAN+rVV10": ["thins or decomposes", "thins or decomposes", "thins or decomposes"], "rev-vdW-DF2": ["thins or decomposes", "thins or decomposes", "thins or decomposes"], "optB88-vdW": ["thins or decomposes", "thins or decomposes", "thins or decomposes"]}, "crystalline HfO₂": {"r²SCAN+rVV10": ["stays but may not fill its layer", "is thinned by heat", "is thinned by heat"], "rev-vdW-DF2": ["stays but may not fill its layer", "is thinned by heat", "is thinned by heat"], "optB88-vdW": ["stays", "is thinned by heat", "is thinned by heat"], "HSE06-D3(BJ)": ["stays", "stays", "is thinned by heat"], "ωB97M-V": ["stays but may not fill its layer", "stays", "is thinned by heat"]}}, "log10_of_the_precursor's_uptake_on_Ru(0001)_over_that_on_crystalline HfO₂": {"without the inhibitor": {"r²SCAN+rVV10": [4.0, 4.2, 4.4], "rev-vdW-DF2": [7.4, 7.0, 6.8], "optB88-vdW": [5.6, 5.3, 5.2], "spread": [3.4, 2.8, 2.4]}}, "at_250_C": {"the inhibitor": "By r²SCAN+rVV10, on Ru(0001) the inhibitor thins or decomposes, and on crystalline HfO₂ it is thinned by heat. On Ru(0001) heat breaks up a better-held molecule of the layer in very roughly 10^-6 s (C₄H₉S* → C₄H₉* + S*, +0.2 eV), though its fragments may rejoin. What that leaves can differ from the calculated gap. On crystalline HfO₂ heat removes a better-held molecule of the layer in very roughly 10^-1 s (C₄H₉S* + H* → BuSH, +1.9 eV), but that uses up the acidic H, and so only thins it. What that leaves can differ from the calculated gap. By HSE06-D3(BJ) and ωB97M-V, on crystalline HfO₂ it stays.", "without the inhibitor": "By r²SCAN+rVV10, on Ru(0001) the precursor binds by 4.2 eV and stays, and is assumed to be taken up at every collision, which is an upper limit, as any barrier on its way in is left out. On Ru(0001) its bound state already has a bond far longer than in the gas, and so is partly reacted. On crystalline HfO₂ the precursor is taken up by reacting (Ru(tmm)(CO)₃ → RuC₇H₆O₃*, with new covalent bonds, and then H₂O leaves to the gas, having formed from the face's own OH groups), at about 10^0 s⁻¹. On crystalline HfO₂ part of that reaction's way has no calculated top, so the rate may be too high. Its calculated uptake is at least tenfold faster on Ru(0001) by all 3 methods."}}, "run_times": {"about": "Measured hours of all the calculations that this pair draws on, most of which other records share. A card is a GPU.", "programs": ["dft", "dft", "PET-MAD-S 1.6.0", "dft-python", "simple-dftd3 1.7"], "r²SCAN+rVV10": {"core_hours": 2641.02}, "rev-vdW-DF2": {"core_hours": 340.21}, "optB88-vdW": {"core_hours": 350.82}, "HSE06-D3(BJ)": {"core_hours": 310.0}, "ωB97M-V": {"core_hours": 1099.91, "card_hours": 0.01}, "searches, and other runs": {"core_hours": 1257.08, "card_hours": 0.45}}}